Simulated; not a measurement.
{"formula": "NaOsH2Br8", "space_group": "C2/m", "property": "Bader charges", "method": {"name": "r²SCAN+rVV10, with Bader's analysis of the density", "program": "our DFT code", "known_error": "In our tests on over 100 crystals, our DFT code's and VASP's mean charges of an element differed by 0.01 e in the median, and by about 0.3 e at most, in perchlorates, where our DFT code's match a calculation with all the electrons."}, "notes": ["Sites are numbered by element in the order of the structure's list, and are given only where an element's atoms differ by 0.05 e or more.", "A Bader charge is not an oxidation state: in a salt it's usually smaller, and in an alloy it also counts how the atoms share the space.", "Our own script averages the atoms' charges, and gives any maximum of the density on a bond between two like atoms of a non-metal or metalloid to those atoms.", "The values leave out spin–orbit coupling.", "The remaining notes are on the crystal's structure and ground state.", "Without a U, the gap in r²SCAN+rVV10 of a compound with moments on an open d shell can be several times too narrow.", "The magnetic orders were compared without spin–orbit coupling, which is strong on Os, and can change which is lowest.", "r²SCAN+rVV10 can choose the wrong magnetic order, or give one to a crystal that really has none."], "values": {"mean_charges_e": {"Na": 0.87, "Os": 1.28, "H": 0.2, "Br": -0.32}, "charges_of_unlike_sites_e": {"Br1": -0.29, "Br2": -0.23, "Br3": -0.38}, "mean_basin_volumes_Å3": {"Na": 9.5, "Os": 14.8, "H": 4.9, "Br": 35.6}}, "structure": {"cell": {"a": 10.314, "b": 7.74, "c": 8.004, "beta": 92.36}, "sites": [["Na", "2a", 0, 0, 0], ["Os", "2c", 0, 0, 0.5], ["H", "4i", 0.2744, 0, 0.8039], ["Br", "4i", 0.2387, 0, 0.5071], ["Br", "4i", 0.2885, 0, 0.9852], ["Br", "8j", 0.0031, 0.2296, 0.715]], "relaxed_in": "r²SCAN+rVV10", "starting_structure": "a calculated one from the Alexandria database"}, "ground_state": {"method": "r²SCAN+rVV10", "program": "our DFT code", "energy_above_hull_meV_per_atom": 8, "magnetic_order": "antiferromagnetic"}, "notes_on_the_results": {"notes": ["The remaining notes are on the crystal's structure and ground state.", "The crystal's relaxation began in space group P-1 with 12 atoms in the primitive cell, and ended within 0.03 Å of the higher symmetry of space group C2/m."]}, "run_times": {"this_property": ["Our DFT code, r²SCAN+rVV10 single point with Bader charges (24 atoms, 72 k-points, spin-polarised): 39 s on 16 vCPUs (AMD EPYC)."]}}